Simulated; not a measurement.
{"formula": "YRhAs", "space_group": "P-62m", "property": "relaxed structure and formation energy", "method": {"name": "r²SCAN", "program": "dft", "known_error": "On compounds other than oxides and halides in our tests, it missed measured formation enthalpies by 0.06 eV per atom and volumes by 1.6% on average. Its competing phases and elements may have used any of our builds. Put on one zero, their energies agreed within 0.13 meV per atom in nine of ten, but about one magnetic run in fifty ended in another state."}, "notes": ["A learned potential took the relaxation's first steps, and DFT finished it. No distortion of lower symmetry was looked for, except any that an order of spins or orbitals brings, so the crystal may be unstable against one.", "The hull is built from a list of measured and predicted phases of these elements, in the same method. Most of those were relaxed by a learned potential and then loosely by DFT, which in a few left the potential's cell as it was.", "In our tests the cohesive energies of 22 transition metals missed by 0.4 eV per atom on average, and a compound carries its elements' errors in proportion.", "The states at the Fermi level are averaged over about 0.1 eV.", "A label such as As1 counts that element's sites, in the structure's order.", "The formation energy is relative to hcp Y (ferromagnetic in r²SCAN, unlike the real metal; the moments lower that metal by about 40 meV per Y atom), fcc Rh and black As (not its usual form)."], "structure": {"cell": {"a": 6.851, "c": 4.062}, "sites": [["Y", "3f", 0.4156, 0, 0], ["Rh", "3g", 0.7593, 0, 0.5], ["As", "1a", 0, 0, 0], ["As", "2d", "1/3", "2/3", 0.5]], "relaxed_in": "r²SCAN", "before_relaxation": {"source": "a calculated one from the Alexandria database", "space_group": "P-62m", "cell": {"a": 6.909, "c": 4.062}, "sites": [["Y", "3f", 0.415, 0, 0], ["Rh", "3g", 0.7581, 0, 0.5], ["As", "1a", 0, 0, 0], ["As", "2d", "1/3", "2/3", 0.5]]}}, "values": {"formation_energy_eV_per_atom": -1.225, "energy_above_hull_meV_per_atom": 47, "cohesive_energy_eV_per_atom": 5.37, "band_gap_eV": 0.0, "states_at_fermi_level_per_eV_per_atom": 0.65, "unenhanced_sommerfeld_coefficient_mJ_per_K2_per_mol_of_atoms": 1.52, "density_g_per_cm3": 8.05, "volume_Å3_per_atom": 18.34, "magnetic_order": "none", "dimensions_of_bonding": 3, "is_polar": false, "nearest_neighbours_Å": {"Rh–As": 2.62, "Y–As": 2.85}, "neighbours": {"Y": "5 As (1 at 2.85 and 4 at 2.89 Å), 6 Rh (2 at 3.11 and 4 at 3.20 Å) and 4 Y at 3.57 Å", "Rh": "4 As (2 at 2.62 and 2 at 2.66 Å), 2 Rh at 2.86 Å and 6 Y (2 at 3.11 and 4 at 3.20 Å) [RhAs₄ tetrahedron, angles 96 to 115°]", "As1": "6 Rh at 2.62 Å and 3 Y at 2.85 Å", "As2": "3 Rh at 2.66 Å and 6 Y at 2.89 Å [AsRh₃Y₆ tricapped trigonal prism]"}, "lowest_mixture_of_other_formulas": [{"formula": "Y3Rh7As4", "space_group": "C2/m", "share_of_atoms": 0.518, "formation_energy_eV_per_atom": -0.99, "structure_is_from": "Alexandria"}, {"formula": "YAs", "space_group": "Fm-3m", "share_of_atoms": 0.37, "formation_energy_eV_per_atom": -1.816, "structure_is_from": "the Materials Project"}, {"formula": "YRh2", "space_group": "Fd-3m", "share_of_atoms": 0.111, "formation_energy_eV_per_atom": -0.774, "structure_is_from": "the Materials Project"}], "energy_above_that_mixture_meV_per_atom": 47}, "notes_on_the_results": {"notes": ["Through its 5 As, Y shares edges with 6 Y and 6 Rh, and corners with 10 Y (Y–As–Y 120 to 138°) and 6 Rh. Through its 4 As, Rh shares edges with 6 Y and 2 Rh, and corners with 6 Y and 10 Rh (Rh–As–Rh 102 to 143°).", "Another structure of this formula, one built by analogy with a form of CeRhAs, in space group Pnma, lies 5 meV per atom below the crystal. That structure has a formation energy of −1.230 eV per atom and 18.4 Å³ per atom, and is listed with 12 atoms in its primitive cell. On its own mesh of k-points, that structure's gap is zero in r²SCAN.", "No lower state came from starting with parallel or opposed spins."]}, "run_times": {"relaxation_and_ground_state": ["The learned potential PET-MAD, first guess at the structure, which DFT may not use (9 atoms): 10 s on 4 vCPUs (AMD EPYC).", "r²SCAN single point, 11 runs: from 8 s (9 atoms, 225 k-points, light settings) to 45 s (18 atoms, 5×5×5 k-mesh, spin-polarised, light settings) on 4 vCPUs, summing to 3.6 min.", "r²SCAN single point, 3 runs (18 atoms, spin-polarised, light settings): from 28 s (162 k-points) to 37 s (180 k-points) on 16 vCPUs (AMD EPYC), summing to 1.7 min.", "r²SCAN relaxation (9 atoms, 324 k-points, 5 steps): 31 s on 4 vCPUs (Intel Xeon).", "r²SCAN relaxation (9 atoms, 588 k-points, 4 steps): 13 s on 16 vCPUs (AMD EPYC).", "r²SCAN single point with band energies (9 atoms, 360 k-points, bands at 134 k-points): 11 s on 16 vCPUs (AMD EPYC).", "Together these used 51 vCPU-minutes."]}}